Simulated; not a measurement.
{"molecule": "MoCpCl(CO)2", "what": "The cross section and rate for the ionisation of dicarbonylchloro(cyclopentadienyl)molybdenum by electrons, with its polarisability, in the gas", "formula": "C7H5ClMoO2", "ligands": {"Cp": "cyclopentadienyl", "CO": "carbonyl"}, "about": "Each species is calculated as one molecule in vacuum, in its lowest form found. Molecules are chosen to fill series, and some have never been made.", "series": ["The ions of MCpCl(CO)2, in the gas", "The ions of MoCp(CO)2X, in the gas", "The ions of MoCpCl(CO)ₙ, in the gas"], "method": {"structure": "The lowest form found of the neutral, a singlet, from starts that the learned potential OrbMol-v2 proposed. It was relaxed in ωB97X-D3(BJ), in PySCF.", "cross_section": "The binary-encounter-Bethe (BEB) model of Kim and Rudd (Phys. Rev. A 50, 3954), a formula with no fitted constant, on the binding and kinetic energies of Hartree–Fock orbitals from PySCF 2.15.1. Those are in def2-TZVP. The level with the largest share (96%) of the orbital that ωB97X-D3(BJ)'s ion lacks is moved to ωB97M-V's vertical ionisation energy, as is any that lies above that, and the others keep Hartree–Fock's energies, which are often too deep. The rates depend strongly on those levels, so they're rougher than the peak. It's the total over all the ions that a collision gives, but leaves out excitation followed by autoionisation. Orbitals of like energies are listed together. Atoms beyond Ne have that basis uncontracted, and SBKJC core potentials, after Huo and Kim (Chem. Phys. Lett. 319, 576). Ionisation from those cores is left out.", "on_G₀W₀'s_levels": "The same sum, on ωB97X-D3(BJ)'s orbitals in that basis, with their binding energies from PySCF's G₀W₀ (density-fitted, by analytic continuation), and with no level moved. Each estimates a band of the photoelectron spectrum, without spin–orbit coupling, though beyond about 20 eV a real band often breaks up into satellites. Levels that DFT puts deeper than 40 eV only keep DFT's energies, and are marked so. A level's make-up is Löwdin's, in the free atoms' orbitals.", "dipole_and_polarisability": "ωB97M-V without its VV10 term, in PySCF, with all electrons in x2c-TZVPPall and diffuse functions. The polarisability is the electronic part alone, from the dipole in small static fields."}, "checks_against_measurements": ["On 1 measured peak cross section of a transition metal's compound, BEB on Hartree–Fock's levels is off by 0.30 Å² (2.0%), but that is too few to judge. BEB on G₀W₀'s levels is off by 9.7%.", "The rates, and the cross sections away from the peak, aren't checked.", "On 23 measured first photoelectron bands of transition metals' compounds (mostly closed shells), G₀W₀ is off by a mean of 0.25 eV (2.6%) and at most 0.7 eV, which passes the limit of 5% that was set beforehand. Their deeper levels aren't checked.", "On 16 measured polarisabilities (of hydrides, halides, three metallocenes and OsO4), ωB97M-V is off by a mean of 0.31 Å³ (3.6%), which passes the limit of 6% that was set beforehand, as do its trends. It had no case like this one, so this counts as unchecked."], "doubts": ["Some of these results are doubtful; see the notes after them."], "vertical_ionisation_energy_eV": {"ωB97M-V": 7.44, "PBE0-D3(BJ)": 7.43, "r²SCAN-D4": 7.38, "B2GP-PLYP-D3(BJ)": 7.5}, "Hartree–Fock_orbitals_[binding_eV,kinetic_eV,electrons]": [[8.4, 45.7, 2, "moved to the ionisation energy"], [9.5, 44.0, 2], [10.6, 32.6, 4], [11.7, 22.7, 2], [12.2, 25.0, 2], [12.9, 28.2, 2], [15.3, 30.9, 2], [15.4, 37.0, 4], [16.0, 38.1, 2], [16.3, 33.4, 2], [16.5, 51.9, 2], [17.3, 51.9, 4], [17.5, 49.7, 4], [18.7, 50.2, 2], [20.4, 26.3, 2], [21.2, 37.2, 4], [21.7, 67.6, 2], [22.3, 63.2, 2], [27.4, 41.0, 4], [27.9, 16.3, 2], [33.0, 38.8, 2], [40.8, 77.1, 4], [51.3, 49.4, 6], [82.5, 32.7, 2], [307.7, 436.0, 14], [561.9, 794.4, 4]], "BEB_cross_section_Å²": {"8 eV": 0.115, "10 eV": 0.607, "12 eV": 1.59, "15 eV": 3.82, "20 eV": 8.14, "30 eV": 15.2, "50 eV": 21.4, "70 eV": 23.0, "100 eV": 22.7, "200 eV": 18.4, "500 eV": 11.0, "1000 eV": 6.73}, "its_peak": {"eV": 78, "Å²": 23.1}, "BEB_rate_coefficient_for_Maxwellian_electrons_m³_per_s": {"kT = 2 eV": {"value": 9.2e-16, "with_the_methods'_highest_and_lowest_ionisation_energies": [9e-16, 9.4e-16]}, "kT = 3 eV": {"value": 5.8e-15, "with_the_methods'_highest_and_lowest_ionisation_energies": [5.7e-15, 5.9e-15]}, "kT = 5 eV": {"value": 3.2e-14, "with_the_methods'_highest_and_lowest_ionisation_energies": [3.2e-14, 3.3e-14]}, "kT = 10 eV": {"value": 1.6e-13, "with_the_methods'_highest_and_lowest_ionisation_energies": [1.6e-13, 1.6e-13]}}, "on_G₀W₀'s_levels": {"G₀W₀_levels_[binding_eV,kinetic_eV,electrons,make-up]": [[7.4, 47.2, 2, "51% Mo 4d, 20% Cl 3p"], [8.4, 47.2, 2, "61% Mo 4d"], [10.3, 32.3, 4, "64% C 2p, 20% Cl 3p"], [11.0, 26.4, 2, "70% Cl 3p"], [11.2, 26.0, 2, "69% Cl 3p"], [12.0, 29.0, 2, "69% Cl 3p"], [13.9, 38.7, 4, "70% C 2p"], [14.2, 37.3, 2, "77% C 2p"], [14.2, 46.6, 2, "44% C 2p, 20% O 2p"], [14.7, 44.3, 2, "48% C 2p, 29% O 2p"], [14.8, 34.1, 2, "69% C 2p, 21% H 1s"], [15.2, 51.3, 6, "54% O 2p, 32% C 2p"], [15.4, 47.2, 2, "49% O 2p, 39% C 2p"], [16.0, 52.3, 2, "49% O 2p, 32% C 2p"], [18.2, 69.1, 2, "51% O 2p"], [18.5, 27.3, 2, "54% C 2p, 28% H 1s"], [18.8, 59.1, 2, "32% O 2p, 28% C 2s"], [19.0, 37.5, 4, "48% C 2p, 25% C 2s"], [23.5, 16.1, 2, "89% Cl 3s"], [23.5, 42.1, 4, "55% C 2s, 29% C 2p"], [27.9, 39.4, 2, "61% C 2s, 24% C 2p"], [34.1, 78.2, 4, "57% O 2s"], [45.8, 49.6, 6, "96% Mo 4p", "DFT's"], [72.8, 33.1, 2, "94% Mo 4s", "DFT's"], [281.5, 435.4, 14, "99% C 1s", "DFT's"], [524.9, 793.7, 4, "100% O 1s", "DFT's"]], "BEB_cross_section_Å²": {"8 eV": 0.117, "10 eV": 0.794, "12 eV": 2.12, "15 eV": 4.86, "20 eV": 10.5, "30 eV": 18.7, "50 eV": 25.3, "70 eV": 26.9, "100 eV": 26.3, "200 eV": 21.0, "500 eV": 12.5, "1000 eV": 7.59}, "its_peak": {"eV": 75, "Å²": 26.9}, "BEB_rate_coefficient_for_Maxwellian_electrons_m³_per_s": {"kT = 2 eV": 1.2e-15, "kT = 3 eV": 7.4e-15, "kT = 5 eV": 4.1e-14, "kT = 10 eV": 1.9e-13}, "agreement": "Its first level, at 7.42 eV, is within 1% of ωB97M-V's vertical ionisation energy. Its peak is 16% above that on Hartree–Fock's levels, and its rate at kT = 3 eV is 29% above theirs."}, "in_ωB97M-V": {"dipole_moment_D": 4.99, "mean_polarisability_Å³": 20.1}, "atoms_in_ωB97X-D3(BJ)_Å": "Mo 0.000 0.000 0.000; C 0.268 1.643 1.573; C 0.292 0.377 2.230; C -0.992 -0.219 2.051; C -1.828 0.721 1.363; C -1.057 1.860 1.071; H 1.089 2.359 1.532; H 1.132 -0.051 2.776; H -1.310 -1.184 2.443; H -2.864 0.557 1.067; H -1.392 2.732 0.508; Cl -0.980 0.102 -2.093; C 0.603 -1.865 0.035; O 0.985 -2.947 0.095; C 1.905 0.062 -0.460; O 3.032 0.084 -0.683", "notes_on_the_results": {"doubts": ["The triplet of MoCpCl(CO)2 lies too close to its singlet to be sure of its spin."]}, "run_times": ["ωB97X-D3(BJ) relaxations of a neutral species, with its vibrations, and its single points in four functionals and with spin–orbit coupling, and its ions at that structure, its Hartree–Fock orbitals and its dipole in small fields, in PySCF (16 atoms): 2,002 s on 16 vCPUs (AMD EPYC).", "a repeat of a neutral's Hartree–Fock orbitals, in PySCF (16 atoms): 51 s on 16 vCPUs (AMD EPYC).", "ωB97X-D3(BJ) single points of a neutral and its cation, with the neutral's Hartree–Fock orbitals and G0W0 levels, in PySCF (16 atoms): 206 s on 16 vCPUs (Intel Xeon)."]}